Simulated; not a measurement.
{"material": "amorphous Al₅₅Ca₂₆Si₁₉ oxide", "nominal_atomic_percent": {"Al": 22.31, "Ca": 10.55, "O": 59.43, "Si": 7.71}, "how_its_cells_were_made": "The learned potential PET-MAD-S 1.6 cooled 6 melts of about 99 atoms (starting temperature 3600 to 4200 K) at 79 to 92 K/ps, with its pressure corrected to DFT's, to 45% of their starting temperature, and then to 300 K in a few ps. VASP, in r²SCAN+rVV10 without spin, then relaxed each glass's atoms and volume at 0 K. Springs kept the hot anions from pairing. So fast a quench leaves more disorder than a real glass has, and the composition may really crystallise or unmix.", "cell": "Number 2 of 6. One cell's values scatter about the glass's.", "atoms_in_the_cell": {"Al": 22, "Ca": 11, "O": 58, "Si": 7}, "structure": {"method": "A learned potential's quench, last relaxed in r²SCAN+rVV10 by our DFT code.", "cubic_cell_side_angstrom": 10.718, "positions_angstrom": {"Al": [[4.27, 0.4, 0.77], [1.07, 8.31, 10.14], [6.9, 8.91, 0.55], [6.51, 5.99, 10.46], [8.96, 10.3, 5.7], [2.72, 7.4, 3.86], [4.04, 5.72, 8.16], [5.66, 0.27, 9.46], [8.24, 7.6, 5.94], [10.05, 3.83, 3.06], [3.21, 0.34, 5.99], [7.71, 2.4, 4.57], [8.93, 9.48, 8.69], [0.96, 4.49, 8.38], [0.64, 0.98, 4.18], [5.01, 3.42, 0.61], [8.57, 5.2, 8.55], [4.68, 3.21, 5.96], [9.58, 7.06, 0.08], [6.08, 0.85, 6.48], [8.9, 5.12, 5.42], [5.46, 9.12, 4.72]], "Ca": [[2.84, 2.32, 8.67], [5.95, 8.27, 8.09], [10.31, 7.46, 3.38], [5.51, 6.25, 5.35], [7.36, 5.79, 2.5], [7.55, 2.26, 1.32], [9.99, 0.11, 0.33], [1.43, 4.04, 5.34], [2.07, 5.23, 0.61], [9.72, 1.98, 7.33], [4.2, 1.52, 3.53]], "O": [[2.53, 5.15, 8.87], [7.83, 6.33, 4.65], [6.7, 1.68, 9.75], [9.05, 7.15, 1.69], [6.22, 9.65, 3.25], [0.38, 5.52, 7.02], [4.89, 10.69, 5.37], [9.51, 2.28, 0.27], [9.59, 0.33, 8.82], [7.88, 1.06, 3.3], [5.34, 5.31, 3.37], [10.56, 4.36, 1.4], [5.83, 10.47, 7.83], [4.23, 7.96, 4.4], [4.82, 3.46, 9.55], [8.6, 3.43, 5.77], [3.53, 3.7, 4.3], [10.03, 7.52, 5.6], [4.5, 4.77, 6.74], [5.55, 10.01, 0.27], [3.5, 2.0, 6.47], [7.4, 3.97, 8.69], [5.81, 2.41, 7.35], [3.13, 10.68, 1.99], [1.75, 6.76, 5.17], [5.16, 1.83, 1.43], [8.24, 6.25, 9.91], [10.02, 8.53, 9.75], [6.37, 7.29, 0.89], [10.25, 5.15, 4.23], [8.4, 6.04, 7.03], [0.41, 2.66, 3.78], [3.83, 7.38, 7.38], [10.05, 4.42, 9.29], [8.65, 9.08, 6.98], [7.75, 0.86, 5.91], [3.73, 4.02, 1.61], [8.1, 9.93, 1.49], [10.39, 0.53, 5.57], [5.92, 2.48, 4.87], [8.68, 9.38, 4.18], [1.73, 8.53, 2.96], [1.28, 3.28, 10.21], [2.88, 9.91, 7.19], [6.5, 8.23, 5.86], [1.02, 3.04, 7.41], [5.44, 6.21, 9.11], [2.31, 0.57, 4.54], [0.62, 6.74, 0.04], [6.44, 4.45, 0.7], [2.64, 8.45, 9.43], [2.77, 5.92, 2.88], [1.15, 8.0, 7.45], [8.29, 3.55, 3.12], [3.98, 0.81, 9.83], [7.46, 9.08, 9.59], [1.18, 9.59, 0.61], [0.44, 0.11, 2.64]], "Si": [[6.22, 2.94, 8.83], [3.89, 4.75, 3.08], [0.64, 6.97, 6.32], [1.68, 9.92, 2.11], [7.74, 10.18, 3.07], [10.47, 3.51, 0.0], [2.68, 8.46, 7.82]]}}, "density": {"method": "The volume that VASP's r²SCAN+rVV10 gave after the learned potential's quench.", "known_error": "It was 4% from the measured density (root mean square) in 45 oxide glasses and dense films.", "g_per_cm3": 2.91}, "thermal_conductivity": {"method": "Calculated by the harmonic theory of Allen and Feldman, in r²SCAN+rVV10 without spin, by our plane-wave PAW DFT code. That relaxed the cell's atoms again at its volume, to 0.003 eV/Å, and found its force constants by perturbation theory, at 500 eV and Γ. They were interpolated to 4×4×4 wavevectors, with the long-ranged forces of the Born charges. A mode's diffusivity sums its couplings to the others by the heat flux, and we gave that sum's delta function a Gaussian's standard deviation of 1.4 meV, which is four spacings of the lower half of the modes. The modes have Bose–Einstein statistics, and the structure is frozen at every temperature. Anharmonicity, the long free paths of sound waves, any electrons' heat and a film's interfaces are left out.", "known_error": "It usually reads low, and it failed its check on films. For about 55 bulk oxide glasses at room temperature, it gave a median 0.8 of the measured value, and 0.65 to 1.1 for eight in ten. About a quarter of those were measured as diffusivities, which we multiplied by our own heat capacities. For 19 oxide and nitride films the median was 0.8 too, but that range was 0.5 to 1.6, and it predicted the changes between one laboratory's films no better than assuming none. In–Zn and In–Ga–Zn oxides read 0.45 to 0.75, and no oxide of Hf or Zr could be checked. Other temperatures are nearly unchecked, and the cold values can be much lower still, as Si₃N₄'s was at 100 K.", "at_300_k_w_per_m_k": 1.16, "along_x_y_and_z_at_300_k_w_per_m_k": [1.07, 1.2, 1.21], "by_temperature_w_per_m_k": {"100 K": 0.547, "150 K": 0.792, "200 K": 0.962, "250 K": 1.08, "300 K": 1.16, "400 K": 1.27, "500 K": 1.33, "600 K": 1.37}}, "dielectric_response": {"method": "Perturbation theory in r²SCAN+rVV10 by our DFT code, on a shifted 2×2×2 mesh, with the ions' part from the harmonic modes at Γ. One soft mode can dominate that part in a cell.", "known_error": "These weren't themselves checked against measurements. In 356 oxide cells both constants were a median 2% above those of a method in VASP, whose static constant erred by about 25% against measured oxides. That one was 1.6 to 1.8 times too high for five of nine films with much La or Zr, and only 0.4 to 0.6 of the four highest measured constants, those of Nb₂O₅, SrTa₂O₆, LaLuO₃ and a bismuth borate.", "electronic_dielectric_constant": 2.73, "static_dielectric_constant": 8.8, "mean_born_charges_e": {"Al": 2.66, "Ca": 2.35, "O": -1.83, "Si": 3.08}}, "run_times": ["r²SCAN+rVV10 relaxation, perturbation theory with a field and Allen–Feldman sums in our DFT code (98 atoms): 454 s on 16 vCPUs (AMD EPYC)."]}